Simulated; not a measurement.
{"formula": "Sr2Ru3B5", "space_group": "C2", "property": "electric field gradients and quadrupole couplings", "method": {"name": "r²SCAN", "program": "dft", "known_error": "In our tests on 74 crystals, 83 quadrupole couplings of various elements lay typically 10% from the measured ones, and within 25% four times in five, though small ones can be far off."}, "notes": ["The gradients are for atoms at rest. Vzz is the tensor's principal value of largest size. A coupling is the size of eQVzz/h, for the isotope's tabulated quadrupole moment Q (Stone, IAEA, INDC(NDS)-0833, 2021). A site's number counts its element's sites in the structure's order."], "caution": "Some of these results are doubtful; see the notes after them.", "structure": {"cell": {"a": 10.722, "b": 4.093, "c": 7.937, "beta": 123.76}, "sites": [["Sr", "4c", 0.1655, 0, 0.7704], ["Ru", "2a", 0, 0.227, 0], ["Ru", "4c", 0.1351, 0.4923, 0.4074], ["B", "2b", 0, 0.4982, 0.5], ["B", "4c", 0.0362, 0.7314, 0.1232], ["B", "4c", 0.146, 0.0108, 0.3152]], "relaxed_in": "r²SCAN", "starting_structure": "a calculated one from the Alexandria database"}, "values": {"sites": {"Sr": {"Vzz_1e21_V_per_m2": -8.73, "asymmetry": 0.32, "isotope": "87Sr", "quadrupole_coupling_size_MHz": 64.4, "highest_NQR_line_MHz": 10.6}, "Ru1": {"Vzz_1e21_V_per_m2": 11.9, "asymmetry": 0.35, "isotope": "101Ru", "quadrupole_coupling_size_MHz": 132, "highest_NQR_line_MHz": 38.8}, "Ru2": {"Vzz_1e21_V_per_m2": 6.1, "asymmetry": 0.74, "isotope": "101Ru", "quadrupole_coupling_size_MHz": 67.8, "highest_NQR_line_MHz": 18.7}, "B1": {"Vzz_1e21_V_per_m2": -1.75, "asymmetry": 0.18, "Vzz_axis": "towards a neighbouring Ru", "isotope": "11B", "quadrupole_coupling_size_MHz": 1.72, "highest_NQR_line_MHz": 0.864}, "B2": {"Vzz_1e21_V_per_m2": 1.86, "asymmetry": 0.24, "Vzz_axis": "at 84° to its shortest bond (to B)", "isotope": "11B", "quadrupole_coupling_size_MHz": 1.82, "highest_NQR_line_MHz": 0.921}, "B3": {"Vzz_1e21_V_per_m2": 1.41, "asymmetry": 0.04, "Vzz_axis": "at 89° to its shortest bond (to B)", "isotope": "11B", "quadrupole_coupling_size_MHz": 1.38, "highest_NQR_line_MHz": 0.69}}}, "ground_state": {"method": "r²SCAN", "program": "dft", "energy_above_hull_meV_per_atom": 21, "magnetic_order": "none"}, "notes_on_the_results": {"notes": ["By Löwdin's projections, B1's p orbital along the axis of Vzz holds 0.81 electrons, and the two across it 0.73 each on average; B2's p orbital along the axis of Vzz holds 0.72 electrons, and the two across it 0.92 each on average; B3's p orbital along the axis of Vzz holds 0.71 electrons, and the two across it 0.88 each on average. These counts move charge from anions to cations, so they compare only between sites with like neighbours, and to about 0.03 electron. In our tests an imbalance of under 0.2 electron followed the gradient poorly.", "At Sr, Ru1 and Ru2, a coarser mesh of k-points may change the gradient by up to a quarter, or by 0.04 × 10²¹ V/m² where it is small."]}, "run_times": {"this_property": ["r²SCAN single point with electric field gradients, 2 runs (10 atoms): 25 s (1,344 k-points) and 39 s (2,673 k-points) on 16 vCPUs.", "r²SCAN single point (10 atoms, 672 k-points): 19 s on 16 vCPUs (AMD EPYC).", "Together these used 22 vCPU-minutes."]}}